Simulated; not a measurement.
{"step": "CH2C(O)CHC(CH2)O* → CH2C(CH)O* + CH2CO*", "face": "Ni(111)", "about": "Part of a network of reactions for the thermal atomic layer deposition of Ni on itself. The slab was cut from the crystal at rev-vdW-DF2's lattice (a = 3.497 Å), and is 6.1 Å thick, with its lowest 50% of atoms held. It's a magnet in rev-vdW-DF2, with up to 0.7 μB on an atom, and the learned potentials that proposed its structures take no spin. In rev-vdW-DF2's tests of this slab with Cl, CO and an adatom, a finer k-mesh than the energies' moved an energy of adsorption by up to 0.01 eV (0.8%), a wider cell (where the site was the same) by 0.007 eV (0.4%), and more held layers by 0.01 eV (0.6%), where the percentages are of those energies' mean size. r²SCAN+rVV10 makes the clean slab a stronger magnet than rev-vdW-DF2 does (0.81 μB an atom against 0.65), and can stand apart on it: counted from CH₄ and H₂, it puts a C atom 0.48 eV higher, against at most 0.13 on the pure metals without spin.", "method": "Plane-wave PAW DFT in our DFT code. rev-vdW-DF2 made the structures and vibrations, from starts that learned potentials proposed, and r²SCAN+rVV10, optB88-vdW and RPBE are single points on those structures. optB88-vdW is close kin to rev-vdW-DF2, so their agreement shows little, and RPBE has no dispersion, so it binds large fragments too weakly. A star marks what is adsorbed. Each fragment is alone in its cell on a clean face, where a film that grows is crowded and rough. Energies are electronic, with no zero-point energy unless they say so. The slab is Ni64, with its lowest 32 atoms held, in a cell of 0.85 nm² by 22.5 Å, with a dipole correction. Its k-mesh is 2×2 shifted for structures and 3×3 shifted for energies, which are extrapolated from a Gaussian smearing of 0.2 eV. Each energy had a search for lower electronic states. rev-vdW-DF2's also tested for a magnet, and the other methods have spin only where it found one. Wavenumbers are with the slab held still, so by the reduced mass the stretch of a bond to one of its atoms is too low, by up to about half where that atom is much the lighter. Reactants and products are each at their lowest found, and apart, from runs that aren't among those timed here. Atoms count as bonded within 1.22 times the sum of their covalent radii plus 0.1 Å, and hollows of different stacking aren't told apart.", "search": "The learned potential PET-MAD began 18 scans and 40 guesses with the bonds half made, and refined the lowest, which it also tried at 24 other places. Another learned potential climbed from 32 copies of the lowest tops. DFT tried 4 of the lowest paths, and a lower one may exist. Moves between sites and conformers are taken to be faster than the step. One calculator jumped between all these structures, which is the likely cause of any warning on its trajectory's energy.", "known_errors": ["Against 15 barriers of small molecules on Ru, Rh, Ir and NiAl, derived from measurements (three are those of functionals that match molecular beams, one of them RPBE), the mean absolute error was 0.41 eV (46% of the mean size) in rev-vdW-DF2, 0.50 (55%) in r²SCAN+rVV10, 0.35 (39%) in optB88-vdW and 0.16 (18%) in RPBE. On average rev-vdW-DF2 put the 7 from the gas 0.56 eV (77%) too low, the 5 splittings on the surface 0.29 eV (31%) too low and the 3 recombinations 0.28 eV (22%) too high. In rev-vdW-DF2, 29 differences between them of over 0.2 eV (0.87 on average) were 58% off, and 86% had the right sign. So rev-vdW-DF2 missed our pass mark (0.2 eV and 25%, with differences under 50% off and 85% right in sign). RPBE met it. Trends between faces are barely tested. No measured case had a halogen, a precursor or a large ligand, or was on Mo or a silicide.", "A random 162 steps were searched again on PET-MAD alone, about three times as hard and from another seed. In rev-vdW-DF2 its top was over 0.1 eV lower (about 14% of a typical barrier) in 24, and that much higher in 11. Only 10 of the lower ones were converged saddles that lead to the products, and those were at most 0.5 eV lower.", "As a test of the program alone, VASP made r²SCAN+rVV10 single points on the same structures for 1099 steps of smaller fragments without spin. Its barriers differed from our DFT code's by a mean 0.004 eV (0.6% of their mean size), and by at most 0.03."], "outcome": "The top is a saddle that was converged on DFT's forces, with a negative curvature along its mode. DFT relaxations from its two sides gave the structures before and after it. Those could stop at 0.05 eV/Å, so either may be a shelf and no true minimum.", "top_above_the_reactants_eV": {"rev-vdW-DF2": 1.13, "r²SCAN+rVV10": 1.24, "optB88-vdW": 1.21, "RPBE": 1.1, "range": "0.14 eV, 12% of their mean size (0.11 eV without RPBE)"}, "reaction_energy_eV": {"rev-vdW-DF2": 0.86, "r²SCAN+rVV10": 1.05, "optB88-vdW": 0.94, "RPBE": 0.82, "range": "0.23 eV, 25% of their mean size (0.19 eV without RPBE)", "signs": "agree"}, "rates": {"about": "By transition-state theory, at kT/h over the highest in free energy of the top and the two sides, with no tunnelling, diffusion or count of equivalent paths. Where two fragments meet, a constant is per site, and is to be multiplied by both coverages. The adsorbate's atoms vibrate harmonically on a rigid slab, with imaginary modes and those under 50 cm⁻¹ raised to that, which understates the entropy of what is loosely bound.", "°C": [200, 300, 400], "forward": {"rev-vdW-DF2_zero_point_change_to_the_top_eV": -0.12, "rev-vdW-DF2_prefactor_over_the_top_at_300_°C_per_s": "2.0e+13", "log10_rate_constant_per_s": {"rev-vdW-DF2": [2.4, 4.4, 5.8], "r²SCAN+rVV10": [1.2, 3.4, 5.0], "optB88-vdW": [1.5, 3.7, 5.2], "RPBE": [2.7, 4.6, 6.0], "range": [1.5, 1.2, 1.0], "range_without_RPBE": [1.2, 1.0, 0.8]}}, "backward": {"rev-vdW-DF2_zero_point_change_to_the_top_eV": 0.04, "rev-vdW-DF2_prefactor_over_the_top_at_300_°C_per_s": "5.7e+12", "log10_rate_constant_per_s": {"rev-vdW-DF2": [9.5, 10.1, 10.5], "r²SCAN+rVV10": [10.3, 10.7, 11.0], "optB88-vdW": [9.4, 10.0, 10.4], "RPBE": [9.3, 9.9, 10.4], "range": [1.0, 0.8, 0.6], "range_without_RPBE": [0.9, 0.7, 0.6]}}}, "in_rev-vdW-DF2": {"apart": {"CH2C(O)CHC(CH2)O*": "C to 1 Ni (×5); O to 2 Ni; O to 1 Ni", "CH2CO*": "C to 2 Ni; C to 3 Ni; O to 1 Ni", "CH2C(CH)O*": "C to 3 Ni; C to 1 Ni (×2); O to 2 Ni"}, "along_the_path": {"before": {"eV_against_the_top_on_the_structures_mesh": -0.93, "parting_C4–C6_Å": 1.46, "bonded": "C to 2 Ni; C to 1 Ni (×4); O to 1 Ni (×2)"}, "top": {"eV_against_the_top_on_the_structures_mesh": 0.0, "parting_C4–C6_Å": 2.05, "bonded": "C to 1 Ni (×3); C to 3 Ni (×2); O to 1 Ni (×2)"}, "after": {"eV_against_the_top_on_the_structures_mesh": -0.34, "parting_C4–C6_Å": 2.71, "bonded": "C to 1 Ni (×3); C to 3 Ni (×2); O to 1 Ni; O to 2 Ni"}}, "at_the_top": {"bonds_to_the_slab_Å": {"C1–Ni(s)": [2.09], "C4–Ni(s)": [1.96, 2.2, 2.35], "O5–Ni(s)": [1.96], "C6–Ni(s)": [1.9, 2.15, 2.17], "C8–Ni(s)": [2.01], "C9–Ni(s)": [2.12], "O12–Ni(s)": [1.92]}, "own_bonds_Å": {"C1–C4": 1.44, "C4–O5": 1.28, "C6–C8": 1.47, "C8–C9": 1.44, "C8–O12": 1.32}, "bader_charge_e": -1.28, "bader_charges_e": {"C1": -0.18, "C4": 0.59, "O5": -1.06, "C6": -0.33, "C8": 0.62, "C9": -0.17, "O12": -1.06}, "work_function_eV": {"clean": 5.33, "with_it": 4.9}, "d_band_centre_of_the_bonded_atoms_when_clean_eV": -1.46, "moment_of_the_cell_μB": {"clean": 41.45, "with_it": 40.48}, "largest_move_of_a_slab_atom_Å": 0.15, "wavenumbers_cm-1": "311i 102 114 133 179 242 282 289 318 324 352 435 505 541 593 606 655 707 777 861 876 878 948 952 1030 1059 1222 1285 1341 1396 1404 2876 2914 3004 3024 3090", "structure_Å": "C1 0.00 0.00 1.95; H2 -0.86 -0.07 2.63; H3 0.62 0.90 2.10; C4 0.72 -1.21 1.64; O5 0.39 -2.40 1.96; C6 2.76 -1.30 1.50; H7 2.80 -2.23 2.09; C8 3.63 -0.19 1.93; C9 5.03 -0.49 2.10; H10 5.67 0.34 2.41; H11 5.32 -1.47 2.48; O12 3.19 1.05 1.94; Ni(s) -0.74 -0.63 0.09; Ni(s) 0.47 -2.94 0.08; Ni(s) 1.71 -0.79 0.00; Ni(s) 4.31 -0.73 0.12; Ni(s) 3.03 -2.88 0.04; Ni(s) 2.97 1.46 0.08"}}, "run_times": ["a search for a fragment's poses with the learned potential PET-MAD (76 atoms): 631 s on 16 vCPUs (AMD EPYC).", "a search for a step's saddles with the learned potential PET-MAD (76 atoms): 581 s on 16 vCPUs (Intel Xeon).", "rev-vdW-DF2 search for a saddle and its ends in our DFT code, with the learned potential PET-MAD choosing the steps, 2 runs (76 atoms): 929 to 1,882 s each on 16 vCPUs (AMD EPYC, Intel Xeon).", "rev-vdW-DF2 relaxation of a slab in our DFT code (64 atoms): 78 s on 16 vCPUs (AMD EPYC).", "rev-vdW-DF2 single point on a slab in our DFT code, with a search for lower electronic states, 3 runs (64 to 76 atoms): 145 to 229 s each on 16 vCPUs (AMD EPYC, Intel Xeon).", "r²SCAN+rVV10 single point on a slab in our DFT code, with a search for lower electronic states, 2 runs (64 to 76 atoms): 381 to 550 s each on 16 vCPUs (AMD EPYC, Intel Xeon).", "optB88-vdW single point on a slab in our DFT code, with a search for lower electronic states, 2 runs (64 to 76 atoms): 158 to 180 s each on 16 vCPUs (AMD EPYC).", "RPBE single point on a slab in our DFT code, with a search for lower electronic states, 2 runs (64 to 76 atoms): 155 to 316 s each on 16 vCPUs (Intel Xeon).", "searches for saddles and their ends with a learned potential, and not DFT (76 atoms): 14 s on one shared H100.", "rev-vdW-DF2 force constants of an adsorbate by finite differences in our DFT code, 2 runs (76 atoms): 894 to 1,574 s each on 16 vCPUs (AMD EPYC, Intel Xeon)."]}